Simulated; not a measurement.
{"series": "Permittivity and gap: rutile TiO₂ with 2 Al for Ti and 1 O vacancy in 16 formula units, in the lowest arrangement found, as a (110) film strained towards the lattice of IrO₂", "what_changes": "the share of the misfit", "about": "These values are gathered from the members' own records, and the series may have further members that aren't given here. A pair of members is compared in the methods that have both. The methods disagree on it if two put it in opposite orders, each by more than any stated margin, and it's otherwise too close to tell if one is within that margin. Signs are counted likewise. A percentage is null where the mean size is within the margin. Agreement between methods doesn't show that they're right.", "quantities": [{"quantity": "1000 over the static permittivity normal to the film", "methods_and_checks": ["DFT in VASP at 0 K, in small ordered cells, from structures that the learned potential PET-MAD proposed. Each functional has its own relaxations. A ferroelectric cell's permittivity is that of one frozen domain. So a dopant or strain that makes it more polar can lower it here, and yet raise it at room temperature, by bringing the Curie point nearer. No such permittivity has a check against measurements. Of the checks against measurements that bear on such cells, r²SCAN+rVV10 passed 1 and missed 4, as the members' records say. It missed the check of changes with doping and alloying. A doped cell is one arrangement in one shape of cell, either of which can decide the sign of a change. Undoped rutile TiO₂ is much too soft here. Its permittivity in r²SCAN+rVV10 is about 270 along a and 440 along c, against a measured 90 and 167 at room temperature, and 115 and 251 at 4 K (Samara and Peercy). So it probably turns polar too readily with strain or dopants. In PBEsol even the stress-free crystal distorts, by its vibration at (½, ½, ¼), which the real one doesn't."], "members": [{"member": "0%", "note": "By formal charges, its ions' shifts give a polarisation in µC/cm² of 7.6 in r²SCAN+rVV10, 10.4 in PBEsol and 7.9 in the LDA. Its own record lists a doubt.", "r²SCAN+rVV10": 7.8, "PBEsol": 6.3, "LDA": 9.8}, {"member": "50%", "note": "By formal charges, its ions' shifts give a polarisation in µC/cm² of 16.6 in r²SCAN+rVV10, 19.4 in PBEsol and 16.4 in the LDA. Its own record lists a doubt.", "r²SCAN+rVV10": 14.0, "PBEsol": 15.0, "LDA": 15.3}, {"member": "100%", "note": "By formal charges, its ions' shifts give a polarisation in µC/cm² of 27.7 in r²SCAN+rVV10, 31.6 in PBEsol and 29.5 in the LDA. Its own record lists a doubt.", "r²SCAN+rVV10": 20.0, "PBEsol": 20.4, "LDA": 20.9}], "agreement": {"margin": 0.4, "all methods": {"on_each_member's_sign": {"agree": 3, "disagree": 0}, "on_each_pair's_order": {"agree": 3, "disagree": 0}}, "PBEsol against r²SCAN+rVV10": {"on_each_member's_sign": {"agree": 3, "disagree": 0}, "on_each_pair's_order": {"agree": 3, "disagree": 0}, "mean_difference": -0.0333, "mean_absolute_difference_as_percent_of_the_mean_size": 6.9, "mean_absolute_difference_in_changes_between_members_as_percent_of_their_mean_size": 20.5}, "LDA against r²SCAN+rVV10": {"on_each_member's_sign": {"agree": 3, "disagree": 0}, "on_each_pair's_order": {"agree": 3, "disagree": 0}, "mean_difference": 1.4, "mean_absolute_difference_as_percent_of_the_mean_size": 10.0, "mean_absolute_difference_in_changes_between_members_as_percent_of_their_mean_size": 9.0}}}, {"quantity": "1000 over the mean static permittivity", "methods_and_checks": ["DFT in VASP at 0 K, in small ordered cells, from structures that the learned potential PET-MAD proposed. Each functional has its own relaxations. A ferroelectric cell's permittivity is that of one frozen domain. So a dopant or strain that makes it more polar can lower it here, and yet raise it at room temperature, by bringing the Curie point nearer. No such permittivity has a check against measurements. Of the checks against measurements that bear on such cells, r²SCAN+rVV10 passed 1 and missed 4, as the members' records say. It missed the check of changes with doping and alloying. A doped cell is one arrangement in one shape of cell, either of which can decide the sign of a change. Undoped rutile TiO₂ is much too soft here. Its permittivity in r²SCAN+rVV10 is about 270 along a and 440 along c, against a measured 90 and 167 at room temperature, and 115 and 251 at 4 K (Samara and Peercy). So it probably turns polar too readily with strain or dopants. In PBEsol even the stress-free crystal distorts, by its vibration at (½, ½, ¼), which the real one doesn't."], "members": [{"member": "0%", "note": "By formal charges, its ions' shifts give a polarisation in µC/cm² of 7.6 in r²SCAN+rVV10, 10.4 in PBEsol and 7.9 in the LDA. Its own record lists a doubt.", "r²SCAN+rVV10": 2.7, "PBEsol": 5.8, "LDA": 5.0}, {"member": "50%", "note": "By formal charges, its ions' shifts give a polarisation in µC/cm² of 16.6 in r²SCAN+rVV10, 19.4 in PBEsol and 16.4 in the LDA. Its own record lists a doubt.", "r²SCAN+rVV10": 12.6, "PBEsol": 13.0, "LDA": 12.3}, {"member": "100%", "note": "By formal charges, its ions' shifts give a polarisation in µC/cm² of 27.7 in r²SCAN+rVV10, 31.6 in PBEsol and 29.5 in the LDA. Its own record lists a doubt.", "r²SCAN+rVV10": 12.8, "PBEsol": 15.7, "LDA": 14.6}], "agreement": {"margin": 0.4, "all methods": {"on_each_member's_sign": {"agree": 3, "disagree": 0}, "on_each_pair's_order": {"agree": 2, "disagree": 0, "too_close_to_tell": 1}}, "PBEsol against r²SCAN+rVV10": {"on_each_member's_sign": {"agree": 3, "disagree": 0}, "on_each_pair's_order": {"agree": 2, "disagree": 0, "too_close_to_tell": 1}, "mean_difference": 2.13, "mean_absolute_difference_as_percent_of_the_mean_size": 22.8, "mean_absolute_difference_in_changes_between_members_as_percent_of_their_mean_size": 26.7}, "LDA against r²SCAN+rVV10": {"on_each_member's_sign": {"agree": 3, "disagree": 0}, "on_each_pair's_order": {"agree": 2, "disagree": 0, "too_close_to_tell": 1}, "mean_difference": 1.27, "mean_absolute_difference_as_percent_of_the_mean_size": 15.7, "mean_absolute_difference_in_changes_between_members_as_percent_of_their_mean_size": 25.7}}}, {"quantity": "the permittivity between fields of ±1 MV/cm normal to the film", "methods_and_checks": ["DFT in VASP at 0 K, in small ordered cells, from structures that the learned potential PET-MAD proposed. Each functional has its own relaxations. Of the checks against measurements that bear on such cells, r²SCAN+rVV10 passed none and missed 1, as the members' records say. A doped cell is one arrangement in one shape of cell, either of which can decide the sign of a change."], "members": [{"member": "0%", "note": "Its own record lists a doubt.", "r²SCAN+rVV10": 102.0, "PBEsol": 126.0, "LDA": 88.1}, {"member": "50%", "note": "Its own record lists a doubt.", "r²SCAN+rVV10": 71.4, "PBEsol": 66.5, "LDA": 65.9}, {"member": "100%", "note": "Its own record lists a doubt.", "r²SCAN+rVV10": 49.8, "PBEsol": 48.7, "LDA": 47.6}], "agreement": {"margin": 2.6, "all methods": {"on_each_member's_sign": {"agree": 3, "disagree": 0}, "on_each_pair's_order": {"agree": 3, "disagree": 0}}, "PBEsol against r²SCAN+rVV10": {"on_each_member's_sign": {"agree": 3, "disagree": 0}, "on_each_pair's_order": {"agree": 3, "disagree": 0}, "mean_difference": 6.0, "mean_absolute_difference_as_percent_of_the_mean_size": 13.4, "mean_absolute_difference_in_changes_between_members_as_percent_of_their_mean_size": 55.4}, "LDA against r²SCAN+rVV10": {"on_each_member's_sign": {"agree": 3, "disagree": 0}, "on_each_pair's_order": {"agree": 3, "disagree": 0}, "mean_difference": -7.2, "mean_absolute_difference_as_percent_of_the_mean_size": 9.7, "mean_absolute_difference_in_changes_between_members_as_percent_of_their_mean_size": 22.4}}}, {"quantity": "the gap, in eV", "methods_and_checks": ["DFT in VASP at 0 K, in small ordered cells, from structures that the learned potential PET-MAD proposed. Each functional has its own relaxations, but for the hybrids and any G₀W₀, which are on the r²SCAN+rVV10 structures. Of the checks against measurements that bear on such cells, HSE06 passed 1 and missed none, as the members' records say. A doped cell is one arrangement in one shape of cell, either of which can decide the sign of a change."], "members": [{"member": "0%", "note": "Its own record lists a doubt.", "r²SCAN+rVV10": 2.31, "PBEsol": 2.01, "LDA": 1.93, "HSE06": 3.51, "dielectric-dependent hybrid": 3.3}, {"member": "50%", "note": "Its own record lists a doubt.", "r²SCAN+rVV10": 2.39, "PBEsol": 2.06, "LDA": 1.97, "HSE06": 3.58, "dielectric-dependent hybrid": 3.38}, {"member": "100%", "note": "Its own record lists a doubt.", "r²SCAN+rVV10": 2.51, "PBEsol": 2.18, "LDA": 2.12, "HSE06": 3.71, "dielectric-dependent hybrid": 3.53}], "agreement": {"margin": 0.02, "all methods": {"on_each_member's_sign": {"agree": 3, "disagree": 0}, "on_each_pair's_order": {"agree": 3, "disagree": 0}}, "PBEsol against r²SCAN+rVV10": {"on_each_member's_sign": {"agree": 3, "disagree": 0}, "on_each_pair's_order": {"agree": 3, "disagree": 0}, "mean_difference": -0.32, "mean_absolute_difference_as_percent_of_the_mean_size": 13.3, "mean_absolute_difference_in_changes_between_members_as_percent_of_their_mean_size": 15.0}, "LDA against r²SCAN+rVV10": {"on_each_member's_sign": {"agree": 3, "disagree": 0}, "on_each_pair's_order": {"agree": 3, "disagree": 0}, "mean_difference": -0.397, "mean_absolute_difference_as_percent_of_the_mean_size": 16.5, "mean_absolute_difference_in_changes_between_members_as_percent_of_their_mean_size": 20.0}, "HSE06 against r²SCAN+rVV10": {"on_each_member's_sign": {"agree": 3, "disagree": 0}, "on_each_pair's_order": {"agree": 3, "disagree": 0}, "mean_difference": 1.2, "mean_absolute_difference_as_percent_of_the_mean_size": 49.8, "mean_absolute_difference_in_changes_between_members_as_percent_of_their_mean_size": 5.0}, "dielectric-dependent hybrid against r²SCAN+rVV10": {"on_each_member's_sign": {"agree": 3, "disagree": 0}, "on_each_pair's_order": {"agree": 3, "disagree": 0}, "mean_difference": 1.0, "mean_absolute_difference_as_percent_of_the_mean_size": 41.6, "mean_absolute_difference_in_changes_between_members_as_percent_of_their_mean_size": 15.0}}}]}